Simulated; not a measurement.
{"formula": "AuPClF3", "space_group": "Pnma", "property": "spin–orbit splittings at the band edges", "method": {"name": "r²SCAN with spin–orbit coupling", "program": "dft", "known_error": "In our tests on 11 semiconductors with no atom heavier than tellurium, r²SCAN's split-off energies were typically 5% under the measured ones (in Carrier and Wei, arXiv:cond-mat/0403409), while its gaps are usually too narrow, and its spin splittings have had only one test against measurement (Sakano et al., arXiv:1205.3005)."}, "notes": ["The bands, and so the gap, were made self-consistent with spin–orbit coupling, with no atom moved.", "The crystal has an inversion, which with time reversal keeps every level twofold, so no band's spins are split.", "Coordinates of k are in the reciprocal axes of the conventional cell.", "The remaining notes are on the crystal's structure and ground state.", "In a crystal of molecules, the gap in r²SCAN+rVV10 was typically 35 to 45% narrower than by G₀W₀ in our tests.", "With spin–orbit coupling a gap in r²SCAN+rVV10 is usually too narrow, so it needn't be nearer the real one than the gap without."], "values": {"r²SCAN_gap_without_the_coupling_eV": 3.51, "r²SCAN_gap_with_the_coupling_eV": 3.39, "valence_top_at": "zone-boundary point k = (0, 0, 0.5)", "conduction_bottom_at": "near k = (0, 0.44, 0)", "valence_spin_splitting_meV": 0, "valence_spin_splitting_coefficient_α_eV_Å": 0, "conduction_spin_splitting_meV": 0, "conduction_spin_splitting_coefficient_α_eV_Å": 0}, "structure": {"cell": {"a": 17.828, "b": 5.348, "c": 4.513}, "sites": [["Au", "4c", 0.0314, 0.25, 0.1442], ["P", "4c", 0.1475, 0.25, -0.0056], ["Cl", "4c", 0.4172, 0.25, 0.1179], ["F", "4c", 0.1703, 0.25, 0.6653], ["F", "8d", 0.1959, 0.0299, 0.105]], "relaxed_in": "r²SCAN+rVV10", "starting_structure": "a measured one from the Crystallography Open Database"}, "ground_state": {"method": "r²SCAN+rVV10", "program": "dft", "energy_above_hull_meV_per_atom": 0, "magnetic_order": "none"}, "notes_on_the_results": {"notes": ["Without the coupling, neither edge is a threefold level that lies clear of the other bands, so no split-off energy is given.", "The remaining notes are on the crystal's structure and ground state.", "Its volume ends 7% smaller than in the measured structure from which it began. The calculation leaves out thermal and zero-point expansion."]}, "run_times": {"this_property": ["r²SCAN single point (24 atoms, 24 k-points): 13 s on 4 vCPUs (Intel Xeon).", "r²SCAN single point (24 atoms, 96 k-points): 10 s on 16 vCPUs (AMD EPYC).", "r²SCAN single point with band energies, 2 runs (24 atoms, 24 k-points): 7 s (bands at 25 k-points) and 12 s (bands at 57 k-points) on 16 vCPUs (AMD EPYC).", "r²SCAN single point with band energies (24 atoms, 24 k-points, bands at 7 k-points): 14 s on 4 vCPUs (AMD EPYC).", "r²SCAN+SOC single point with band energies (24 atoms, 24 k-points, with a search for the band edges over many further k-points): 32 s on 16 vCPUs (Intel Xeon).", "Together these used 18 vCPU-minutes."]}}